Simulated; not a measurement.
{"formula": "KBe4(BO3)3", "space_group": "P2/c", "property": "Bader charges", "method": {"name": "r²SCAN, with Bader's analysis of the density", "program": "our DFT code", "known_error": "In our tests on over 100 crystals, our DFT code's and VASP's mean charges of an element differed by 0.01 e in the median, and by about 0.3 e at most, in perchlorates, where our DFT code's match a calculation with all the electrons."}, "notes": ["A Bader charge is not an oxidation state: in a salt it's usually smaller, and in an alloy it also counts how the atoms share the space.", "Our own script averages the atoms' charges, and gives any maximum of the density on a bond between two like atoms of a non-metal or metalloid to those atoms.", "The remaining notes are on the crystal's structure and ground state.", "The gap in r²SCAN is typically 20 to 30% too narrow, by our tests."], "structure": {"cell": {"a": 6.058, "b": 4.45, "c": 11.507, "beta": 90.06}, "sites": [["K", "2e", 0, 0.2406, 0.25], ["Be", "4g", 0.2305, 0.3243, 0.5611], ["Be", "4g", 0.4798, 0.1609, 0.1271], ["B", "2f", 0.5, 0.663, 0.25], ["B", "4g", 0.1923, 0.1541, 0.9611], ["O", "2f", 0.5, 0.3528, 0.25], ["O", "4g", 0.0166, 0.2484, 0.9009], ["O", "4g", 0.287, 0.1305, 0.4415], ["O", "4g", 0.2894, 0.3224, 0.0492], ["O", "4g", 0.4002, 0.1821, 0.6617]], "relaxed_in": "r²SCAN", "starting_structure": "a measured one from the Crystallography Open Database"}, "values": {"mean_charges_e": {"K": 0.87, "Be": 1.76, "B": 2.42, "O": -1.69}, "mean_basin_volumes_Å3": {"K": 17.7, "Be": 1.4, "B": 1.5, "O": 14.2}}, "ground_state": {"method": "r²SCAN", "program": "our DFT code", "energy_above_hull_meV_per_atom": 0, "magnetic_order": "none"}, "run_times": {"this_property": ["Our DFT code, r²SCAN single point with Bader charges (34 atoms, 126 k-points): 16 s on 16 vCPUs (AMD EPYC)."]}}